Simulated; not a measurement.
{"formula": "MgZnTe2", "space_group": "R3m", "property": "relaxed structure and formation energy", "method": {"name": "r²SCAN+rVV10", "program": "dft", "known_error": "On compounds with a large volume per atom in our tests, it missed measured formation enthalpies by 0.06 eV per atom and volumes by 1.7% on average. Its competing phases and elements may have used one too. Put on one zero, their energies agreed within 0.13 meV per atom in nine of ten, but about one magnetic run in fifty ended in another state."}, "notes": ["A learned potential took the relaxation's first steps, and DFT finished it. No distortion of lower symmetry was looked for, except any that an order of spins or orbitals brings, so the crystal may be unstable against one.", "The values with spin–orbit coupling rest on a further run, with no atom moved. All the others leave it out.", "The hull is built from a list of measured and predicted phases of these elements, in the same method. Most of those were relaxed by a learned potential and then loosely by DFT, which in a few left the potential's cell as it was.", "A label such as Te1 counts that element's sites, in the structure's order.", "The formation energy is relative to hcp Mg, hcp Zn and trigonal Te.", "The gap in r²SCAN+rVV10 is typically 20 to 30% too narrow, by our tests.", "With spin–orbit coupling a gap in r²SCAN+rVV10 is usually too narrow, so it needn't be nearer the real one than the gap without."], "values": {"formation_energy_eV_per_atom": -0.757, "energy_above_hull_meV_per_atom": 24, "cohesive_energy_eV_per_atom": 2.88, "band_gap_eV": 1.88, "gap_is_direct": true, "least_direct_gap_eV": 1.88, "density_g_per_cm3": 4.66, "volume_Å3_per_atom": 30.71, "magnetic_order": "none", "formation_energy_with_spin_orbit_eV_per_atom": -0.748, "band_gap_with_spin_orbit_eV": 1.62, "least_direct_gap_with_spin_orbit_eV": 1.62, "dimensions_of_bonding": 3, "is_polar": true, "nearest_neighbours_Å": {"Zn–Te": 2.64, "Mg–Te": 2.74}, "neighbours": {"Mg": "4 Te (3 at 2.74 and 1 at 2.79 Å) [MgTe₄ tetrahedron]", "Zn": "4 Te (1 at 2.64 and 3 at 2.68 Å) [ZnTe₄ tetrahedron]", "Te1": "3 Zn at 2.68 Å and 1 Mg at 2.79 Å", "Te2": "1 Zn at 2.64 Å and 3 Mg at 2.74 Å"}, "lowest_mixture_of_other_formulas": [{"formula": "MgTe", "space_group": "P6_3mc", "share_of_atoms": 0.5, "formation_energy_eV_per_atom": -1.029, "structure_is_from": "the Materials Project"}, {"formula": "ZnTe", "space_group": "F-43m", "share_of_atoms": 0.5, "formation_energy_eV_per_atom": -0.534, "structure_is_from": "the Materials Project"}], "energy_above_that_mixture_meV_per_atom": 24}, "structure": {"cell": {"a": 4.413, "c": 21.85}, "sites": [["Mg", "3a", 0, 0, 0], ["Zn", "3a", 0, 0, 0.4994], ["Te", "3a", 0, 0, 0.1277], ["Te", "3a", 0, 0, 0.6202]], "relaxed_in": "r²SCAN+rVV10", "before_relaxation": {"source": "a calculated one from the Alexandria database", "space_group": "R3m", "cell": {"a": 4.477, "c": 22.103}, "sites": [["Mg", "3a", 0, 0, 0], ["Zn", "3a", 0, 0, 0.4996], ["Te", "3a", 0, 0, 0.1278], ["Te", "3a", 0, 0, 0.6208]]}}, "notes_on_the_results": {"notes": ["Through its 4 Te, Mg shares corners with 6 Mg (Mg–Te–Mg 107°) and 6 Zn. Through its 4 Te, Zn shares corners with 6 Mg and 6 Zn (Zn–Te–Zn 111°).", "Another structure of this formula, one from Alexandria in space group I-42d, lies 9 meV per atom below the crystal. That structure has a formation energy of −0.766 eV per atom and 30.5 Å³ per atom, and is listed with 8 atoms in its primitive cell. On its own mesh of k-points, that structure's gap is 2.5 eV in r²SCAN+rVV10.", "No moments survive from a start with parallel spins.", "The band gap is direct, at Γ."]}, "run_times": {"relaxation_and_ground_state": ["The learned potential PET-MAD, first guess at the structure, which DFT may not use (4 atoms): 10 s on 4 vCPUs (Intel Xeon).", "r²SCAN+rVV10 single point, 3 runs (4 atoms): from 6 s (49 k-points) to 9 s (338 k-points) on 4 vCPUs (AMD EPYC), summing to 24 s.", "r²SCAN+rVV10 relaxation (4 atoms, 108 k-points, 4 steps): 9 s on 4 vCPUs (AMD EPYC).", "r²SCAN+rVV10 single point with band energies, 2 runs (4 atoms, 108 k-points): 6 s (bands at 3 k-points) and 9 s (bands at 68 k-points) on 4 vCPUs (AMD EPYC).", "r²SCAN+rVV10+SOC single point with band energies (4 atoms, 49 k-points, bands at 9 k-points): 11 s on 4 vCPUs (AMD EPYC).", "r²SCAN+rVV10+SOC single point with band energies (4 atoms, 49 k-points, with a search for the band edges over many further k-points): 7 s on 16 vCPUs (AMD EPYC).", "Together these used 6.5 vCPU-minutes."]}}